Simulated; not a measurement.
{"formula": "Ba2SrCaPt", "space_group": "P4/mmm", "property": "electric field gradients and quadrupole couplings", "method": {"name": "r²SCAN", "program": "dft", "known_error": "These runs use's own PAW data, which differ from the ground state's."}, "notes": ["The gradients are for atoms at rest. Vzz is the tensor's principal value of largest size. A coupling is the size of eQVzz/h, for the isotope's tabulated quadrupole moment Q (Stone, IAEA, INDC(NDS)-0833, 2021).", "Spin–orbit coupling is left out, which can move the gradients at and beside Pt. In our tests it moved some heavy elements' by next to nothing, and Bi's in Bi₂Se₃ by over half.", "We haven't compared a gradient at Pt with measurement, so the known error doesn't cover it."], "caution": "Some of these results are doubtful; see the notes after them.", "values": {"sites": {"Ba": {"Vzz_1e21_V_per_m2": -7.81, "asymmetry": 0.17, "isotope": "137Ba", "quadrupole_coupling_size_MHz": 44.5, "highest_NQR_line_MHz": 22.4}, "Sr": {"Vzz_1e21_V_per_m2": -7.65, "asymmetry": 0.0, "isotope": "87Sr", "quadrupole_coupling_size_MHz": 56.4, "highest_NQR_line_MHz": 9.4}, "Ca": {"Vzz_1e21_V_per_m2": -0.04, "asymmetry": 0.0, "isotope": "43Ca", "quadrupole_coupling_size_MHz": 0.044, "highest_NQR_line_MHz": 0.009}, "Pt": {"Vzz_1e21_V_per_m2": -6.56, "asymmetry": 0.0, "Vzz_axis": "along c (towards a neighbouring Sr)"}}}, "structure": {"cell": {"a": 6.242, "c": 6.084}, "sites": [["Ba", "2e", 0, 0.5, 0.5], ["Sr", "1a", 0, 0, 0], ["Ca", "1c", 0.5, 0.5, 0], ["Pt", "1b", 0, 0, 0.5]], "relaxed_in": "r²SCAN", "starting_structure": "a calculated one from the Alexandria database"}, "ground_state": {"method": "r²SCAN", "program": "dft", "energy_above_hull_meV_per_atom": null, "magnetic_order": null}, "notes_on_the_results": {"notes": ["By Löwdin's projections in the DFT code, Pt's d orbitals hold 9.20 electrons, and dxy + dx²−y² − (dxz + dyz)/2 − dz² is −0.02, with z along the axis of Vzz. These counts move charge from anions to cations, so they compare only between sites with like neighbours, and to about 0.03 electron. A positive imbalance makes Vzz more positive, but uneven p orbitals, which aren't counted, often outweigh it.", "The gradient at Pt is what is left of large parts that cancel.", "At Ba, Sr and Ca, a coarser mesh of k-points may change the gradient by up to a quarter, or by 0.04 × 10²¹ V/m² where it is small.", "The remaining notes are on the crystal's structure and ground state.", "We don't give the energy above the hull, which is in doubt."]}, "run_times": {"this_property": ["r²SCAN single point with electric field gradients (5 atoms, 1,694 k-points): 92 s on 4 vCPUs (Intel Xeon).", "r²SCAN single point with electric field gradients on a coarser k-mesh as a check (5 atoms, 800 k-points): 20 s on 4 vCPUs (Intel Xeon).", "r²SCAN single point (5 atoms, 360 k-points): 33 s on 4 vCPUs (Intel Xeon).", "Together these used 9.7 vCPU-minutes."]}}